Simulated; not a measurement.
{"formula": "Sc4AsTe3", "space_group": "I4/mmm", "property": "Bader charges", "method": {"name": "r²SCAN, with Bader's analysis of the density", "program": "our DFT code", "known_error": "In our tests on over 100 crystals, our DFT code's and VASP's mean charges of an element differed by 0.01 e in the median, and by about 0.3 e at most, in perchlorates, where our DFT code's match a calculation with all the electrons."}, "notes": ["Sites are numbered by element in the order of the structure's list, and are given only where an element's atoms differ by 0.05 e or more.", "A Bader charge is not an oxidation state: in a salt it's usually smaller, and in an alloy it also counts how the atoms share the space.", "Our own script averages the atoms' charges, and gives any maximum of the density on a bond between two like atoms of a non-metal or metalloid to those atoms.", "Electrons between the atoms, as in an electride, count as an atom's unless the density has a maximum there.", "The values leave out spin–orbit coupling."], "caution": "The crystal's structure or ground state is in some doubt; see the notes after the results.", "values": {"mean_charges_e": {"Sc": 1.55, "As": -1.9, "Te": -1.44}, "charges_of_unlike_sites_e": {"Te1": -1.39, "Te2": -1.47}, "mean_basin_volumes_Å3": {"Sc": 12.3, "As": 33.2, "Te": 37.6}}, "structure": {"cell": {"a": 5.769, "c": 11.734}, "sites": [["Sc", "4c", 0, 0.5, 0], ["Sc", "4e", 0, 0, 0.222], ["As", "2a", 0, 0, 0], ["Te", "2b", 0, 0, 0.5], ["Te", "4d", 0, 0.5, 0.25]], "relaxed_in": "r²SCAN", "starting_structure": "a calculated one from the Alexandria database"}, "ground_state": {"method": "r²SCAN", "program": "our DFT code", "energy_above_hull_meV_per_atom": 87, "magnetic_order": "none"}, "notes_on_the_results": {"notes": ["The remaining notes are on the crystal's structure and ground state.", "Another structure of this formula, one from Alexandria in space group Cmmm, lies 37 meV per atom below the crystal."]}, "run_times": {"this_property": ["Our DFT code, r²SCAN single point with Bader charges (8 atoms, 432 k-points): 19 s on 4 vCPUs (AMD EPYC)."]}}